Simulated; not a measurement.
{"formula": "Ca3Cu3(AsO4)4", "space_group": "P2_1/c", "property": "electronic permittivity and Born charges", "method": {"name": "HSE06 perturbation theory, with the ions held, on the structure from r²SCAN, in its magnetic order", "program": "dft", "known_error": "In our tests of HSE06 on 15 magnetic insulators, beside four in which it gave no value or didn't finish, the electronic permittivity was typically 6% from the measured one, and no crystal's mean error was much over 10%, except in two compounds of Eu, whose values were 20 and 51% too high."}, "notes": ["The indices and the reflectance, at normal incidence, hold well below the gap and above the vibrations, and the polarisability is by Clausius and Mossotti's relation. A single permittivity is a mean over directions, and the single index and the reflectance follow from the mean electronic permittivity. The principal indices are listed lowest first, and the birefringence is their spread.", "Tensors have x along a and y in the plane of a and b, and a Born tensor is that of the atom at its site's listed position, with a row for each direction of the field. An element's sites are numbered in the structure's order.", "The structure's stability wasn't tested in HSE06.", "The remaining notes are on the crystal's structure and ground state.", "r²SCAN can choose the wrong magnetic order, or give one to a crystal that really has none."], "caution": "The crystal's structure or ground state is in some doubt; see the notes after the results.", "structure": {"cell": {"a": 9.106, "b": 5.042, "c": 16.767, "beta": 116.9}, "sites": [["Ca", "2a", 0, 0, 0], ["Ca", "4e", 0.3055, 0.0342, 0.2679], ["Cu", "2d", 0.5, 0, 0.5], ["Cu", "4e", 0.2081, 0.528, 0.3809], ["As", "4e", 0.0398, 0.514, 0.1595], ["As", "4e", 0.4357, 0.5105, 0.5939], ["O", "4e", 0.0353, 0.6535, 0.6438], ["O", "4e", 0.106, 0.1518, 0.5965], ["O", "4e", 0.1452, 0.5884, 0.8501], ["O", "4e", 0.1911, 0.0453, 0.766], ["O", "4e", 0.2529, 0.5685, 0.5043], ["O", "4e", 0.4192, 0.1974, 0.9216], ["O", "4e", 0.4384, 0.6188, 0.6878], ["O", "4e", 0.4994, 0.1906, 0.6009]], "relaxed_in": "r²SCAN", "starting_structure": "a measured one from the Crystallography Open Database"}, "values": {"electronic_permittivity": 3.12, "refractive_index": 1.77, "principal_refractive_indices": [1.721, 1.782, 1.793], "birefringence": 0.072, "reflectance_below_the_gap": 0.077, "electronic_polarisability_Å3_per_formula_unit": 33.9, "electronic_permittivity_tensor": [[2.96, 0, 0], [0, 3.18, 0], [0, 0, 3.22]], "born_charges_e": [{"site": "Ca1", "mean": 2.56, "tensor": [[2.67, -0.27, -0.55], [0.26, 2.29, -0.05], [-0.12, 0.37, 2.72]]}, {"site": "Ca2", "mean": 2.51, "tensor": [[2.58, -0.1, -0.03], [0.18, 2.45, -0.01], [-0.07, 0.16, 2.51]]}, {"site": "Cu1", "mean": 1.94, "tensor": [[1.11, -0.14, -0.22], [-0.35, 2.64, 0.18], [-0.19, -0.1, 2.08]]}, {"site": "Cu2", "mean": 2.19, "tensor": [[1.91, -0.32, 0.35], [0.11, 2.14, -0.02], [0.01, -0.05, 2.52]]}, {"site": "As1", "mean": 3.43, "tensor": [[3.2, -0.13, 0.02], [0.43, 3.59, 0.11], [0.3, -0.16, 3.51]]}, {"site": "As2", "mean": 3.55, "tensor": [[3.6, -0.19, -0.1], [0.24, 3.46, -0.04], [0.18, 0.13, 3.57]]}, {"site": "O1", "mean": -1.8, "tensor": [[-1.52, -0.12, -0.07], [-0.02, -2.39, -0.24], [-0.09, -0.27, -1.49]]}, {"site": "O2", "mean": -1.68, "tensor": [[-1.43, -0.37, 0.37], [-0.18, -1.79, 0.37], [0.3, 0.47, -1.81]]}, {"site": "O3", "mean": -1.77, "tensor": [[-2.17, -0.32, -0.09], [-0.5, -1.96, -0.2], [-0.23, -0.22, -1.19]]}, {"site": "O4", "mean": -1.77, "tensor": [[-1.2, -0.22, -0.28], [-0.04, -1.45, -0.01], [-0.27, -0.09, -2.65]]}, {"site": "O5", "mean": -1.74, "tensor": [[-1.83, 0, -0.39], [-0.04, -0.98, 0.02], [-0.36, 0.06, -2.4]]}, {"site": "O6", "mean": -1.79, "tensor": [[-1.89, 0.11, -0.06], [0.35, -2.01, -0.34], [-0.14, -0.31, -1.47]]}, {"site": "O7", "mean": -1.68, "tensor": [[-1.83, -0.07, 0.59], [-0.09, -1.26, -0.15], [0.51, -0.18, -1.94]]}, {"site": "O8", "mean": -1.71, "tensor": [[-1.31, 0.48, 0.07], [0.47, -2.28, -0.13], [0.02, -0.1, -1.55]]}]}, "ground_state": {"method": "r²SCAN", "program": "dft", "energy_above_hull_meV_per_atom": 7, "magnetic_order": "ferrimagnetic", "kind_of_order_is_decided_in_this_method": false}, "notes_on_the_results": {"notes": ["The remaining notes are on the crystal's structure and ground state.", "The magnetic order is undecided, since the lowest states are too close to rank with confidence.", "Without a U, the gap in r²SCAN of a compound with moments on an open d shell can be several times too narrow."]}, "run_times": {"this_property": ["HSE06 single point (52 atoms, 8 k-points, spin-polarised): 2.4 min on 16 vCPUs (Intel Xeon).", "HSE06 DFPT permittivity and Born charges with their ground state (52 atoms, 8 k-points, further k-points of its own for the field's response, spin-polarised): 38 min on 32 vCPUs (Intel Xeon).", "Together these used 21 vCPU-hours."]}}